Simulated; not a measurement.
{"formula": "CdZnSeS", "space_group": "R3m", "property": "spin–orbit splittings at the band edges", "method": {"name": "r²SCAN with spin–orbit coupling", "program": "dft", "known_error": "In our tests on 11 semiconductors with no atom heavier than tellurium, r²SCAN's split-off energies were typically 5% under the measured ones (in Carrier and Wei, arXiv:cond-mat/0403409), while its gaps are usually too narrow, and its spin splittings have had only one test against measurement (Sakano et al., arXiv:1205.3005)."}, "notes": ["The bands, and so the gap, were made self-consistent with spin–orbit coupling, with no atom moved.", "The remaining notes are on the crystal's structure and ground state.", "The gap in r²SCAN is typically 20 to 30% too narrow, by our tests."], "structure": {"cell": {"a": 4.045, "c": 20.293}, "sites": [["Cd", "3a", 0, 0, 0], ["Zn", "3a", 0, 0, 0.4908], ["Se", "3a", 0, 0, 0.6111], ["S", "3a", 0, 0, 0.1246]], "relaxed_in": "r²SCAN", "starting_structure": "a calculated one from the Alexandria database"}, "values": {"r²SCAN_gap_without_the_coupling_eV": 1.11, "r²SCAN_gap_with_the_coupling_eV": 0.99, "valence_top_at": "Γ", "conduction_bottom_at": "Γ", "valence_spin_splitting_meV": 0, "valence_spin_splitting_coefficient_α_eV_Å": "under 0.05", "conduction_spin_splitting_meV": 0, "conduction_spin_splitting_coefficient_α_eV_Å": "under 0.05"}, "measured": ["Measured on Cd0.5Zn0.5S0.5Se0.5 (wurtzite, P63mc): band gap 2.45 eV (film, 300 K, optical transmission).", "Measured on Cd0.5Zn0.5S0.5Se0.5 (wurtzite, P63mc): band gap 2.43 eV (film, 300 K, optical transmission)."], "ground_state": {"method": "r²SCAN", "program": "dft", "energy_above_hull_meV_per_atom": 86, "magnetic_order": "none"}, "notes_on_the_results": {"notes": ["Without the coupling, neither edge is a threefold level that lies clear of the other bands, so no split-off energy is given.", "Spins at the valence edge: the band's two branches lie within 1 meV of each other. Near Γ they have no splitting that is linear in k, or one with a coefficient under 0.05 eV Å.", "Spins at the conduction edge: the band's two branches lie within 1 meV of each other. Near Γ they have no splitting that is linear in k, or one with a coefficient under 0.05 eV Å."]}, "run_times": {"this_property": ["r²SCAN+SOC single point with band energies (4 atoms, 108 k-points, with a search for the band edges over many further k-points): 7 s on 16 vCPUs (AMD EPYC)."]}}